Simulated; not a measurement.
{"formula": "Cu2MnSiSe4", "space_group": "Pmn2_1", "property": "a calculation that gave no result", "of": {"calculation": "the electrons' response", "settings": {"functional": "hse06"}}, "method": {"name": "the electrons' response in HSE06, for the crystal as relaxed in r²SCAN", "program": "dft"}, "notes": ["The remaining notes are on the crystal's structure and ground state.", "r²SCAN can choose the wrong magnetic order, or give one to a crystal that really has none."], "caution": "The crystal's structure or ground state is in some doubt; see the notes after the results.", "structure": {"cell": {"a": 7.906, "b": 6.755, "c": 6.498}, "sites": [["Cu", "4b", 0.2521, 0.1765, 0], ["Mn", "2a", 0, 0.6544, 0.0099], ["Si", "2a", 0, 0.3257, 0.5094], ["Se", "2a", 0, 0.3085, 0.1552], ["Se", "2a", 0, 0.6488, 0.6181], ["Se", "4b", 0.2343, 0.161, 0.6314]], "relaxed_in": "r²SCAN", "starting_structure": "a calculated one from the Materials Project"}, "ground_state": {"method": "r²SCAN", "program": "dft", "energy_above_hull_meV_per_atom": 3, "magnetic_order": "antiferromagnetic"}, "notes_on_the_results": {"notes": ["It was stopped before it finished.", "The remaining notes are on the crystal's structure and ground state.", "Without a U, the gap in r²SCAN of a compound with moments on an open d shell can be several times too narrow."]}, "run_times": {"this_calculation": ["HSE06 single point (32 atoms, 16 k-points, spin-polarised): 4.4 min on 16 vCPUs (AMD EPYC).", "HSE06 DFPT permittivity and Born charges with their ground state, unfinished (32 atoms, 16 k-points, spin-polarised): 10 h on 32 vCPUs (AMD EPYC).", "Together these used 321 vCPU-hours."]}}